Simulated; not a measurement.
{"formula": "CaMgSe2", "space_group": "R-3m", "property": "point defect", "of": {"defect": "Mg on Ca's site"}, "method": {"name": "HSE06 supercell at one k-point, with the atoms held where r²SCAN left them after a search in PBEsol, and corrected for its size", "program": "VASP 6.6.1, with our DFT code for the band gap and the permittivities, and pydefect 0.10.1 for the correction"}, "notes": ["Charges from +2 to −2 were calculated, in a supercell of 48 atoms whose images lie 10.7 Å apart. There, at one mean-value k-point, away from Γ, VASP relaxed 15 defect structures with PBEsol, and then, with r²SCAN, the best at each charge that the defect held. A relaxation stops, often at its first step in the second functional, once it is predicted to gain under 4 meV more in the first or 8 meV in the second, and that gain is counted. One that runs out of steps may have up to 50 meV left. The size correction (after Kumagai and Oba) uses a static permittivity of 13.6 to 13.7 by axis.", "VASP then ran HSE06 on one of the defect's structures and on the perfect cell, with the atoms held. Those are the states that were stable in r²SCAN or might become so, and the hybrid hasn't tested any other charge. The valence-band top is the perfect cell's highest level, moved by r²SCAN's step from its k-point to the true top, and the gap of 3.4 eV is HSE06's by our DFT code.", "An electron that might trap itself beside it wasn't sought. Only the nearest neighbours are listed, so longer bonds may be left out.", "The remaining notes are on the crystal's structure and ground state.", "The gap in r²SCAN is typically 20 to 30% too narrow, by our tests."], "caution": "Some of these results are doubtful; see the notes after them.", "structure": {"cell": {"a": 4.034, "c": 19.771}, "sites": [["Ca", "3a", 0, 0, 0], ["Mg", "3b", 0, 0, 0.5], ["Se", "6c", 0, 0, 0.2433]], "relaxed_in": "r²SCAN", "starting_structure": "a calculated one from the Alexandria database"}, "values": {"host_band_gap_eV": 3.37, "stable_charges": [0], "transition_levels": []}, "ground_state": {"method": "r²SCAN", "program": "our DFT code", "energy_above_hull_meV_per_atom": 27, "magnetic_order": "none"}, "notes_on_the_results": {"notes": ["The defect is neutral at every Fermi level, with no level found in the gap. No positive state was found to be stable in the gap. No negative state was found to be stable in the gap.", "Counting from the valence-band top, the study from r²SCAN's energies, in the same gap, has no level in the gap.", "At a charge of 0, it has 6 Se at 2.83 Å, where Ca had 6 Se at 2.93 Å.", "HSE06 often makes so wide a gap too narrow, by a few tenths of an eV or, in the widest, by over 2 eV, so levels may lie further from one edge or both than is given, and one just inside the true gap may be missed."], "on_the_method": {"known_error": "This sort of defect wasn't checked systematically, but donors' levels deeper than 0.1 eV were 0.3 eV from measured ones on average, and anion vacancies' 0.5 eV."}}, "run_times": {"this_property": ["Our DFT code, r²SCAN single point (4 atoms, 108 k-points): 3 s on 4 vCPUs (Intel Xeon).", "Our DFT code, HSE06 single point (4 atoms, 108 k-points): 6 s on 16 vCPUs (Intel Xeon).", "Our DFT code, r²SCAN single point with band energies (4 atoms, 196 k-points, bands at 4 k-points): 4 s on 4 vCPUs (Intel Xeon).", "Our DFT code, r²SCAN DFPT Γ-point phonons, permittivity and Born charges with their ground state (4 atoms, 108 k-points, further k-points of its own for the field's response): 26 s on 4 vCPUs (AMD EPYC).", "pydefect, finite-size charge corrections, 16 runs: 2 to 4 s each on 4 vCPUs (AMD EPYC), summing to 44 s.", "Its runs, timed or not, include those on the perfect crystal, and the semilocal search for the defect's structures."]}}